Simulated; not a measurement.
{"formula": "RaPb2AtF5", "space_group": "P4/nmm", "property": "relaxed structure and formation energy", "method": {"name": "r²SCAN", "program": "dft", "known_error": "On oxides and halides in our tests, it missed measured formation enthalpies by 0.07 eV per atom and volumes by 1% on average."}, "notes": ["A learned potential took the relaxation's first steps, and DFT finished it. No distortion of lower symmetry was looked for, except any that an order of spins or orbitals brings, so the crystal may be unstable against one.", "The values with spin–orbit coupling rest on a further run, with no atom moved. All the others leave it out. In our tests on four compounds of Pb, formation energies lay 0.12 eV per atom below measured enthalpies on average without the coupling, and 0.03 below with it.", "The hull is built from a list of measured and predicted phases of these elements, in the same method. Most of those were relaxed by a learned potential and then loosely by DFT, which in a few left the potential's cell as it was.", "A label such as Pb1 counts that element's sites, in the structure's order.", "Our list of phases has no other structure of this formula, so none was compared.", "Nearly all the compounds of At and Ra from which the hull is built are copies of like elements' compounds, so a missing competing phase is likelier than usual.", "Spin–orbit coupling, left out unless a result names it, is strong in At. In our r²SCAN tests it raised four astatides' formation energies by 0.2 eV per At atom, lowered KAtF₄'s by as much, and narrowed the astatides' gaps by up to 0.9 eV.", "Without spin–orbit coupling, the gap in r²SCAN of a halide of Tl or Pb is typically about 10% too narrow.", "With spin–orbit coupling a gap in r²SCAN is usually too narrow, so it needn't be nearer the real one than the gap without."], "structure": {"origin_choice": 2, "cell": {"a": 6.118, "c": 10.274}, "sites": [["Ra", "2a", 0.75, 0.25, 0], ["Pb", "2c", 0.25, 0.25, 0.261], ["Pb", "2c", 0.25, 0.25, 0.6973], ["At", "2b", 0.75, 0.25, 0.5], ["F", "2c", 0.25, 0.25, 0.0373], ["F", "8j", 0.014, 0.014, 0.8189]], "relaxed_in": "r²SCAN", "before_relaxation": {"source": "a guess, made by putting other elements into another crystal's structure, with its cell estimated from like compounds, by learned potentials and a fit to DFT's volumes", "space_group": "P4/nmm", "origin_choice": 2, "cell": {"a": 6.066, "c": 10.487}, "sites": [["Ra", "2a", 0.75, 0.25, 0], ["Pb", "2c", 0.25, 0.25, 0.2672], ["Pb", "2c", 0.25, 0.25, 0.6975], ["At", "2b", 0.75, 0.25, 0.5], ["F", "2c", 0.25, 0.25, 0.034], ["F", "8j", 0.012, 0.012, 0.8181]]}}, "values": {"formation_energy_eV_per_atom": -2.782, "energy_above_hull_meV_per_atom": 0, "band_gap_eV": 2.72, "gap_is_direct": false, "least_direct_gap_eV": 3.12, "density_g_per_cm3": 8.16, "volume_Å3_per_atom": 21.37, "magnetic_order": "none", "formation_energy_with_spin_orbit_eV_per_atom": -2.685, "band_gap_with_spin_orbit_eV": 2.04, "least_direct_gap_with_spin_orbit_eV": 2.06, "dimensions_of_bonding": 3, "is_polar": false, "nearest_neighbours_Å": {"Pb–F": 2.3, "Ra–F": 2.86, "Pb–At": 3.67}, "neighbours": {"Ra": "12 F (8 at 2.86 and 4 at 3.08 Å) [distorted RaF₁₂ cuboctahedron]", "Pb1": "5 F (1 at 2.30 and 4 at 2.43 Å) and 4 At at 3.92 Å", "Pb2": "4 F at 2.39 Å and 4 At at 3.67 Å [PbF₄At₄ square antiprism; 1 more F at 3.49 Å]", "At": "8 Pb (4 at 3.67 and 4 at 3.92 Å)", "F1": "1 Pb at 2.30 Å and 4 Ra at 3.08 Å", "F2": "2 Pb at 2.39 and 2.43 Å (129° apart) and 2 Ra at 2.86 Å"}, "lowest_mixture_of_other_formulas": [{"formula": "PbF2", "space_group": "Fm-3m", "share_of_atoms": 0.5, "formation_energy_eV_per_atom": -2.557, "structure_is_from": "the Materials Project"}, {"formula": "RaF2", "space_group": "Fm-3m", "share_of_atoms": 0.333, "formation_energy_eV_per_atom": -4.072}, {"formula": "PbAt2", "space_group": "R-3m", "share_of_atoms": 0.167, "formation_energy_eV_per_atom": -0.602, "structure_is_by_analogy": true}], "energy_above_that_mixture_meV_per_atom": -45}, "notes_on_the_results": {"notes": ["Through its 12 F, Ra shares faces with 4 Ra and 4 Pb, edges with 4 Pb, and corners with 4 Ra. Through its 5 F, Pb1 shares faces with 4 Ra, and corners with 4 Pb (Pb–F–Pb 129°). Through its 4 F, Pb2 shares edges with 4 Ra, and corners with 4 Pb (Pb–F–Pb 129°). That count leaves out At.", "The formation energy is relative to bcc Ra, fcc Pb, solid At₂ (a calculated form, as the solid has never been made) and F₂ molecules.", "The relaxed crystal is itself among the listed phases, one built by analogy with a form of BaPb₂IF₅.", "Astatine and radium have no stable isotopes, so this crystal is radioactive.", "No moments survive from a start with parallel spins.", "The band gap is indirect, from M to Γ. The least direct gap lies at Γ."]}, "run_times": {"relaxation_and_ground_state": ["The learned potential PET-MAD, first guess at the structure, which DFT may not use (18 atoms): 9 s on 4 vCPUs (Intel Xeon).", "r²SCAN single point, 2 runs (18 atoms): 16 s (16 k-points) and 98 s (36 k-points, spin-polarised) on 4 vCPUs (Intel Xeon).", "r²SCAN relaxation (18 atoms, 36 k-points, 17 steps): 5.5 min on 4 vCPUs (Intel Xeon).", "r²SCAN relaxation (18 atoms, 100 k-points, 2 steps): 20 s on 16 vCPUs (Intel Xeon).", "r²SCAN single point with band energies, 2 runs (18 atoms, 36 k-points): 37 s (bands at 9 k-points) and 56 s (bands at 25 k-points) on 4 vCPUs (Intel Xeon).", "r²SCAN+SOC single point with band energies, 2 runs (18 atoms, 16 k-points): 98 s (bands at 9 k-points) and 15 min (with a search for the band edges over many further k-points) on 16 vCPUs (Intel Xeon).", "Together these used 5.1 vCPU-hours."]}}